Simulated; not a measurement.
{"formula": "BaCoAgP", "space_group": "P4/nmm", "property": "plasma frequency and Fermi velocity", "method": {"name": "r²SCAN", "program": "The DFT code and BoltzTraP2 26.3.1", "known_error": "In our tests on 28 metals, its plasma frequencies missed the measured ones by 13% in the median and were mostly too high, most of all in the magnets Fe and FeSn, at 1.7 and 2.6 times the measured."}, "notes": ["BoltzTraP2 interpolated the bands from 180 irreducible k-points. The sums over the Fermi surface are at 300 K, without spin–orbit coupling. The plasma frequency is Drude's, unscreened. All electrons are taken to have one mean free path λ, which isn't calculated. Correlations that make electrons heavier are left out.", "These are the figures of the magnetic order that is given, and can change much with that order.", "The remaining notes are on the crystal's structure and ground state.", "r²SCAN puts the magnetic metals Cr, Fe and Co too low in energy beside many of their compounds, so one that has been made can seem unstable, most of all where that element is among its competing phases.", "r²SCAN can give a metal moments that are too large, or that the real one lacks, and can choose the wrong order."], "caution": "The crystal's structure or ground state is in some doubt; see the notes after the results.", "structure": {"origin_choice": 2, "cell": {"a": 3.86, "c": 11.717}, "sites": [["Ba", "2c", 0.25, 0.25, 0.2447], ["Co", "2a", 0.75, 0.25, 0], ["Ag", "2b", 0.75, 0.25, 0.5], ["P", "2c", 0.25, 0.25, 0.9068]], "relaxed_in": "r²SCAN", "starting_structure": "a calculated one from the Alexandria database"}, "values": {"plasma_frequency_eV": 3.5, "rms_fermi_velocity_1e5_m_per_s": 4.3, "resistivity_times_mean_free_path_1e-16_ohm_m2": 19.8, "lowest_plasma_frequency_eV": 1.17, "highest_plasma_frequency_eV": 4.21, "resistivity_times_mean_free_path_along_best_axis_1e-16_ohm_m2": 14.0, "resistivity_times_mean_free_path_along_worst_axis_1e-16_ohm_m2": 124}, "ground_state": {"method": "r²SCAN", "program": "dft", "energy_above_hull_meV_per_atom": 67, "magnetic_order": "antiferromagnetic", "kind_of_order_is_decided_in_this_method": false}, "notes_on_the_results": {"notes": ["The plasma frequency is 4.21 eV in the ab plane and 1.17 along c, with a root mean square of 3.50. On their own k-mesh, these sums have 0.55 states per eV and atom at the Fermi level.", "The resistivity times λ is 14.0 × 10⁻¹⁶ Ω m² in the ab plane and 124 along c, with a harmonic mean of 19.8.", "The remaining notes are on the crystal's structure and ground state.", "The magnetic order is undecided, since the lowest states are too close to rank with confidence."]}, "run_times": {"this_property": ["r²SCAN single point with band energies, 5 runs (16 atoms, 392 k-points, spin-polarised): from 36 s (bands at 36 k-points) to 1.7 min (bands at 320 k-points) on 16 vCPUs (AMD EPYC), summing to 5.7 min.", "BoltzTraP2, band interpolation and Boltzmann transport, 3 runs (16 atoms, 16 bands): from 8 s (36 irreducible k-points) to 9 s (180 irreducible k-points) on 4 vCPUs (AMD EPYC), summing to 25 s.", "Together these used 93 vCPU-minutes."]}}